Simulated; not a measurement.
{"formula": "Tl5PS4Cl2", "space_group": "Amm2", "property": "refractive index and optical absorption", "method": {"name": "r²SCAN+rVV10 by independent particles, moved to HSE06's gap, without excitons, local fields, phonons or spin–orbit coupling", "program": "dft", "known_error": "In our tests on 54 crystals with direct gaps over 1.2 eV, it missed the refractive index measured below the gap by 3% on average, while Abbe numbers were about a quarter too high, and absorption near the edge was often only half the measured."}, "notes": ["Local fields, which are strong in a molecule or a molecular ion, would lower the index most along its bonds, and can halve the birefringence. If p, d or f levels of Tl form a band edge, spin–orbit coupling mixes them, which can brighten a weak or forbidden transition, though not one that parity forbids, and can shrink the spread between polarisations.", "The onsets share the error of HSE06's gap. In our tests on 150 semiconductors to which it gave 1 to 4 eV, HSE06 missed the measured gap by 0.3 eV on average, and was up to about 1 eV too narrow in ionic ones.", "In our tests on five halides of Tl or Pb, HSE06's gap with the coupling was 0.4 to 1.0 eV narrower than the measured one.", "Coordinates of k are in the reciprocal axes of the conventional cell.", "The remaining notes are on the crystal's structure and ground state.", "Without spin–orbit coupling, the gap in r²SCAN+rVV10 of a halide of Tl or Pb is typically about 10% too narrow.", "With spin–orbit coupling a gap in r²SCAN+rVV10 is usually too narrow, so it needn't be nearer the real one than the gap without."], "caution": "Some of these results are doubtful; see the notes after them.", "structure": {"cell": {"a": 9.328, "b": 9.529, "c": 7.676}, "sites": [["Tl", "2a", 0, 0, 0], ["Tl", "8f", 0.2597, 0.1831, 0.4262], ["P", "2b", 0.5, 0, -0.0203], ["S", "4c", 0.3183, 0, 0.8293], ["S", "4e", 0.5, 0.1771, 0.1324], ["Cl", "4d", 0, 0.2947, 0.1943]], "relaxed_in": "r²SCAN+rVV10", "starting_structure": "a calculated one from the Alexandria database"}, "values": {"refractive_index_at_long_wavelengths": 2.44, "electronic_permittivity": 5.96, "refractive_index_at_589_nm": 2.65, "refractive_index_at_589_nm_by_polarisation": {"along a": 2.66, "along b": 2.76, "along c": 2.53}, "birefringence_at_long_wavelengths": 0.14, "birefringence_at_589_nm": 0.228, "abbe_number": null, "onset_of_direct_absorption_at_1_per_μm_eV": 2.47, "onset_above_band_gap_eV": 0.49, "onset_of_direct_absorption_at_10_per_μm_eV": 3.16, "direct_absorption_at_589_nm_per_μm": 0, "efficiency_of_an_ideal_solar_cell_0.5_μm_thick_by_direct_absorption_percent": 12.2}, "ground_state": {"method": "r²SCAN+rVV10", "program": "dft", "energy_above_hull_meV_per_atom": 44, "magnetic_order": "none"}, "notes_on_the_results": {"notes": ["Every transition is moved up by 0.49 eV, which makes the least direct gap 2.15 eV, as in HSE06. The band gap in HSE06 is 1.98 eV, and without phonons nothing is absorbed between the two.", "The transition across r²SCAN+rVV10's least direct gap, at the zone-boundary point k = (0.5, 1, 0), is weak: its Kane energy 2|p|²/m is 0.43 eV, as a mean over polarisations (1.3 along a, 0.00 along b and 0.00 along c). The first transition at that point whose mean Kane energy is 1 eV or more lies 0.36 eV higher.", "Direct absorption that is under 1 per μm, but can still matter in a thick piece, begins at the least direct gap of 2.15 eV.", "Some polarisation reaches 1 per μm at 2.24 eV, and at 2.68 eV all of them do, a spread of 0.44 eV. By axis, it is first reached at 2.24 eV along a, 2.48 eV along b and 2.68 eV along c.", "Up to 9 eV, the mean ε₂, smoothed by 0.1 eV, has a peak of 9.4 at 5.5 eV.", "The mean index rises by 0.2015 from 656 to 486 nm, for an Abbe number of 8.2, which doesn't count, since the crystal absorbs at or near those wavelengths.", "Sunlight (AM1.5G) offers 15.0 mA/cm² above the band gap of 1.98 eV, of which a film 500 nm thick on a mirror, with no reflection at its front, absorbs 7.9 by direct transitions. With only the radiative loss of a perfect absorber with that gap, a film's efficiency would be 12.2%.", "Spin–orbit coupling, which is left out, narrows the least direct gap by 0.10 eV, and may move the onsets by as much. The absorption at 589 nm could then be much stronger.", "The remaining notes are on the crystal's structure and ground state.", "The crystal's relaxation moved far from the starting structure."]}, "run_times": {"this_property": ["HSE06 single point with band energies (12 atoms, 32 k-points, bands at 1 k-point): 22 s on 16 vCPUs (Intel Xeon).", "r²SCAN+rVV10 single point with independent-particle optics (12 atoms, 63 k-points, 115 bands, k·p interpolation between the k-points): 95 s on 4 vCPUs (Intel Xeon).", "r²SCAN+rVV10 single point with independent-particle optics (12 atoms, 63 k-points, 1 k-point for the optics, 23 empty bands): 44 s on 4 vCPUs (Intel Xeon).", "Together these used 15 vCPU-minutes."]}}